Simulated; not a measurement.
{"formula": "ScCu2", "space_group": "I4/mmm", "property": "surface energy and work function", "of": {"face": "(1 0 1)", "terminations": ["half a plane of Cu, with Sc at 0.99 Å beneath it as cut", "half a plane of Cu, with Cu at 1.06 Å beneath it as cut"]}, "method": {"name": "r²SCAN on a slab", "program": "dft", "known_error": "In our r²SCAN tests, work functions were 0.2 eV too low on average and up to 0.7 (37 faces of 16 crystals), and five elements' mean surface energies within 21% of measurement; compounds' are untested."}, "notes": ["The surface stress is rough: in our test on one face of a metal, it went from 0.8 to 1.9 N/m with the mesh and the thickness.", "The cut leaves half of one plane on each side, and a face that ends in a whole plane can have very different values.", "The cut breaks 30.8 Sc–Cu (2.71 to 2.73 Å), 17.1 Cu–Cu (2.63 to 2.91 Å) and 6.8 Sc–Sc (3.27 Å) bonds per nm², for the two new faces together.", "The slab's two sides differ, so its energy and stress are their means, and any pair of numbers is in the order of the terminations.", "The slab is bare and stoichiometric. A learned potential (PET-OMat) chose its cut and starting positions, from which r²SCAN relaxed it, with its middle held. A reconstruction may have been missed, and no other thickness was tried."], "caution": "The crystal's structure or ground state is in some doubt; see the notes after the results.", "structure": {"cell": {"a": 3.269, "c": 8.327}, "sites": [["Sc", "2a", 0, 0, 0], ["Cu", "4e", 0, 0, 0.3253]], "relaxed_in": "r²SCAN", "starting_structure": "a calculated one from the Materials Project", "slab": {"atoms": 30, "thickness_A": 15.2, "surface_cell": {"a": 3.27, "b": 8.95, "gamma": 90.0}}}, "values": {"mean_surface_energy_J_per_m2": 1.9, "work_function_eV": [3.77, 4.17], "mean_tensile_surface_stress_averaged_over_directions_N_per_m": 0.9, "outer_atoms_move_out_from_slab_middle_A": [{"Cu": -0.33}, {"Cu": -0.27}]}, "ground_state": {"method": "r²SCAN", "program": "dft", "energy_above_hull_meV_per_atom": 0, "magnetic_order": "none"}, "notes_on_the_results": {"notes": ["Another cut of this face gives 1.96 J/m², as the mean of its two sides.", "The remaining notes are on the crystal's structure and ground state.", "Learned potentials relaxed some other structures of this formula and put them higher, and DFT didn't calculate them, so one may still be lower."]}, "run_times": {"this_property": ["The learned potential PET-OMat, first guess at the structure, which DFT may not use (3 atoms): 9 s on 4 vCPUs (AMD EPYC).", "The learned potential PET-OMat, screening and relaxations of candidate slabs, 3 runs (at most 112 atoms): from 20 s (1 face) to 1.9 min (12 faces) on 16 vCPUs, summing to 2.9 min.", "r²SCAN relaxation in a fixed cell (21 atoms, 64 k-points, cell with vacuum, 4 steps): 1.9 min on 4 vCPUs (Intel Xeon Platinum 8259CL).", "r²SCAN single point, 2 runs: 19 s (3 atoms, 4,176 k-points) and 94 s (21 atoms, 144 k-points, cell with vacuum) on 4 vCPUs.", "r²SCAN relaxation in a fixed cell (12 atoms, 144 k-points, cell with vacuum, 4 steps): 44 s on 4 vCPUs (Intel Xeon 6975P-C).", "r²SCAN relaxation in a fixed cell (15 atoms, 144 k-points, cell with vacuum, 5 steps): 5 s on one H100 GPU.", "r²SCAN relaxation in a fixed cell (30 atoms, 60 k-points, cell with vacuum, 4 steps): 76 s on 16 vCPUs (Intel Xeon).", "r²SCAN single point, 5 runs: from 34 s (3 atoms, 6,358 k-points) to 2.5 min (15 atoms, 289 k-points, cell with vacuum) on 4 vCPUs, summing to 5.5 min.", "r²SCAN single point (30 atoms, 119 k-points, cell with vacuum): 93 s on 16 vCPUs (Intel Xeon).", "Together these used 2.2 vCPU-hours and 5 s of an H100.", "These runs were for 4 cuts of its faces together."]}}